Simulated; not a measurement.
{"formula": "Y2Pt8P", "space_group": "Amm2", "property": "orbital make-up of the electronic states", "method": {"name": "r²SCAN, with Löwdin's projections of the states", "program": "our DFT code", "known_error": "In our tests on 61 crystals, our DFT code and VASP agreed within 0.05 eV on a centre and 1 point on a share nine times in ten, but another choice of orbitals often changes a share by 10 to 60% of itself, and typically moves a centre by 0.1 eV, or by 0.3 for an early metal's d and 0.7 for a metal's p."}, "notes": ["Our DFT code projects the states on free atoms' orbitals, made orthogonal by Löwdin's method, and our own script averages over energy, so counts and shares are approximate.", "A shell's centre is the mean energy of the middle 80% of its filled states, over all its element's atoms, and its marks are the means around their 10% and 90% points. Its count includes its share of the bonds, so a formally empty shell has one too.", "Energies are from the Fermi level, and states are counted down to −12 eV, or −17 for Y 4d and P 3p. A shell may have gaps between its marks, so its centre is a mean and needn't be a level. Weight in a distant band can pull a mark far out, and the centre too.", "Densities of states are of both spins, and are converged to about 5%, except beside narrow peaks and in dips. Those at the Fermi level are averaged over about 0.1 eV, so beside a steep edge they take in its tail.", "The rest of the states lies in shells that aren't named, such as most elements' outer s, or in no orbital, as between the atoms. Most metals' empty p shells aren't projected on, so their neighbours' counts and shares take in part of that weight.", "The d shell of Y is wide enough to take in part of the neighbours' states, so its weight in the filled states and at the Fermi level can be too high.", "These states are calculated without spin–orbit coupling, which would split Pt 5d."], "values": {"filled_shells": {"Y 4d": {"electrons_per_atom": 1.9, "centre_eV": -3.33, "lower_mark_eV": -6.5, "upper_mark_eV": -0.8}, "Pt 5d": {"electrons_per_atom": 8.9, "centre_eV": -3.67, "lower_mark_eV": -6.1, "upper_mark_eV": -1.4}, "P 3p": {"electrons_per_atom": 3.5, "centre_eV": -5.94, "lower_mark_eV": -8.1, "upper_mark_eV": -1.5}}, "states_at_the_fermi_level_per_eV_per_atom": 0.38, "mean_states_per_eV_per_atom_in_ranges_from_the_fermi_level": {"−1.5 to 0 eV": 0.6, "−0.3 to 0 eV": 0.41, "0 to 0.3 eV": 0.44, "0 to 1.5 eV": 0.44}, "shares_at_the_fermi_level_percent": {"Pt 5d": 58, "Y 4d": 15, "P 3p": 5, "the rest": 22}, "states_at_the_fermi_level_per_eV_per_atom_of_its_element": {"Y 4d": 0.31, "Pt 5d": 0.3, "P 3p": 0.23}}, "structure": {"cell": {"a": 4.261, "b": 17.185, "c": 5.373}, "sites": [["Y", "4d", 0, 0.1254, 0], ["Pt", "2a", 0, 0, 0.476], ["Pt", "2b", 0.5, 0, 0.8527], ["Pt", "4d", 0, 0.2007, 0.5043], ["Pt", "4e", 0.5, 0.1094, 0.4863], ["Pt", "4e", 0.5, 0.2437, 0.7692], ["P", "2b", 0.5, 0, 0.2575]], "relaxed_in": "r²SCAN", "starting_structure": "a calculated one, made by putting other elements into a structure from the Materials Project or the Crystallography Open Database and relaxing it with the learned potential PET-OMat"}, "ground_state": {"method": "r²SCAN", "program": "our DFT code", "energy_above_hull_meV_per_atom": 0, "magnetic_order": "none"}, "notes_on_the_results": {"notes": ["Within 1.5 eV of the Fermi level the density of states, per eV and atom and averaged over about 0.1 eV, is highest (1.00) at the lower end of that range. Within 1.5 eV of the Fermi level it is lowest (0.35) at +1.35 eV."]}, "run_times": {"this_property": ["Our DFT code, r²SCAN single point with density of states (11 atoms, 392 k-points, 2,704-point k-mesh for the density of states): 99 s on 16 vCPUs (AMD EPYC)."]}}